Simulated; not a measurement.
{"formula": "BaWO2F4", "space_group": "P2/c", "property": "spin–orbit splittings at the band edges", "method": {"name": "r²SCAN with spin–orbit coupling", "program": "dft", "known_error": "In our tests on 11 semiconductors with no atom heavier than tellurium, r²SCAN's split-off energies were typically 5% under the measured ones (in Carrier and Wei, arXiv:cond-mat/0403409), while its gaps are usually too narrow, and its spin splittings have had only one test against measurement (Sakano et al., arXiv:1205.3005)."}, "notes": ["The bands, and so the gap, were made self-consistent with spin–orbit coupling, with no atom moved.", "The crystal has an inversion, which with time reversal keeps every level twofold, so no band's spins are split.", "Coordinates of k are in the reciprocal axes of the conventional cell.", "The remaining notes are on the crystal's structure and ground state.", "In a wide-gap oxide of Ti, V, Nb, Ta, Mo or W, the gap in r²SCAN is typically 0 to 15% below the measured edge of absorption, by our tests."], "structure": {"cell": {"a": 14.068, "b": 5.036, "c": 19.414, "beta": 133.37}, "sites": [["Ba", "4g", 0.22, 0.0456, 0.112], ["Ba", "4g", 0.2782, 0.0385, 0.892], ["W", "4g", 0.039, 0.4651, 0.8898], ["W", "4g", 0.4641, 0.4444, 0.8516], ["O", "4g", 0.0756, 0.2947, 0.1474], ["O", "4g", 0.1286, 0.4026, 0.3665], ["O", "4g", 0.3846, 0.417, 0.2418], ["O", "4g", 0.4192, 0.3235, 0.0681], ["F", "4g", 0.0193, 0.2351, 0.5569], ["F", "4g", 0.0712, 0.2398, 0.718], ["F", "4g", 0.1567, 0.127, 0.9469], ["F", "4g", 0.1682, 0.4388, 0.5229], ["F", "4g", 0.3353, 0.4413, 0.3548], ["F", "4g", 0.332, 0.1273, 0.7827], ["F", "4g", 0.4265, 0.2049, 0.6433], ["F", "4g", 0.4871, 0.2099, 0.5413]], "relaxed_in": "r²SCAN", "starting_structure": "a calculated one from the Open Quantum Materials Database"}, "values": {"r²SCAN_gap_without_the_coupling_eV": 4.64, "r²SCAN_gap_with_the_coupling_eV": 4.57, "valence_top_at": "Γ", "conduction_bottom_at": "zone-boundary point k = (0.5, 0, 0)", "valence_spin_splitting_meV": 0, "valence_spin_splitting_coefficient_α_eV_Å": 0, "conduction_spin_splitting_meV": 0, "conduction_spin_splitting_coefficient_α_eV_Å": 0}, "ground_state": {"method": "r²SCAN", "program": "dft", "energy_above_hull_meV_per_atom": 0, "magnetic_order": "none"}, "notes_on_the_results": {"notes": ["Without the coupling, neither edge is a threefold level that lies clear of the other bands, so no split-off energy is given."]}, "run_times": {"this_property": ["r²SCAN+SOC single point with band energies (64 atoms, 12 k-points, with a search for the band edges over many further k-points): 3.3 min on 16 vCPUs (Intel Xeon)."]}}